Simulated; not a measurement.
{"material": "HfO2 with Y on 6.25% of the cation sites and compensating vacancies on 1.56% of the O sites, with the dopants in quasi-random arrangement 2, stress-free", "wanted": "its permittivity, stiffness and piezoelectric constants", "series": ["HfO2 with 2 Y on cation sites and 1 anion vacancy, in a cell of 32 formula units, stress-free: the dopants' arrangement changes", "HfO2 with 2 X on cation sites and 1 anion vacancy, in a cell of 32 formula units, with the dopants in quasi-random arrangement 2, stress-free: the element X changes", "HfO2 with 2n Y on cation sites and n anion vacancies, in a cell of 32 formula units, with the dopants in quasi-random arrangement 2, stress-free: the number n changes"], "method": "Plane-wave PAW DFT in our DFT code, at 0 K, in a neutral periodic cell of 32 formula units, Hf30Y2O63, with a smooth cutoff centred at 570 eV (510 in HSE06). Structures were searched with the learned potential PET-MAD, and relaxed on the forces of r²SCAN+rVV10. The cations are in one fixed quasi-random arrangement. Vacancies and guest anions are on the lowest sites that a search of each stress-free phase found. The search for the tetragonal phase leans against forms in which Hf and Zr lose their eighth bond, so such a form can lie lower. The cell's edges are relaxed and its angles held, but for the monoclinic one. Values in r²SCAN, PBEsol, LDA and HSE06 are each relaxed again in that functional, on its own lattice. Gaps are between the last filled and the first empty level on four k-points that include Γ, after a search for lower electronic states. Optical permittivities and Born charges are by perturbation theory, on k-points that our DFT code refines. The ions' harmonic response, the stiffness and the Berry phases are by finite differences on the k-point (¼, ¼, ¼), and in HSE06 on those four points.", "definitions": "Permittivities are relative and at fixed strain, stiffnesses are at fixed field, and piezoelectric constants are the proper ones. All are those of one domain, with no part from moving walls, hopping defects or a change of phase. Axes 1, 2 and 3 are x, y and z, which lie along or near each cell's a, b and c. In the polar phase a is the long axis, and c points along the polarisation as counted from the fluorite structure. The tetragonal phase has a cell like the fluorite's, and its fourfold axis is that of its largest shift, which is usually a. d33f is along c, with the plane across it clamped. A mean is a third of the trace. The effective polar frequency is that at which one vibration with all the Born charges' strength would give the ions' part of the permittivity. The shifts are means along axis 3, for a field or a strain along it, and linearity is tested only there. Coordinations are Hoppe's effective ones.", "known_errors": ["Mean errors of r²SCAN+rVV10 against measurements at room temperature, with marks that were set beforehand: monoclinic and polar fluorites' static permittivity, 17% on 4 values (mark 25%); bulk yttria-stabilised zirconia's static permittivity, 21% on 4 values (mark 20%) and 44% on 1 change with doping, which misses; doped tetragonal and cubic films' static permittivity, 41% on 6 values (mark 25%), which misses; yttria-stabilised zirconia's optical permittivity, 9% on 1 value (mark 10%).", "For HfO2 and its alloys alone, the sizes were off by these amounts: static permittivity −31 to +145% (8 values).", "For ZrO2 and its alloys alone, the sizes were off by these amounts: static permittivity −11 to +27% (6 values); optical permittivity +9% (1 value).", "Laboratories differ by up to about half on these permittivities. Stiffnesses, piezoelectric constants, strained films and uncompensated vacancies weren't checked against measurements.", "Against denser k-meshes, in one or two doped cells, the semilocal permittivities, stiffnesses and e33 moved by 0.2% at most, and the shears' e by under 2%, but the one k-point splits tetragonal HfO2's two equal principal values by up to 6%.", "In 16 polar cells VASP, along our DFT code's patterns of shifts, differed on average by 2.9% in the ions' part of ε33, 3.7% in e33 and 0.6% in C33.", "In 3 doped hafnias, the standard deviation between two or three quasi-random arrangements was 0 to 2% in the monoclinic phase's mean static permittivity, 1 to 5% in the polar one's, 18 to 39% in the tetragonal one's and 7 to 43% in e33.", "In 5 doped zirconias, the standard deviation between two or three quasi-random arrangements was 0 to 1% in the monoclinic phase's mean static permittivity, 1 to 10% in the polar one's, 2 to 7% in the tetragonal one's and 3 to 32% in e33."], "doubts": ["Some of these results are doubtful; see the notes after them."], "phases": {"polar orthorhombic (Pca2₁)": {"mean_static_permittivity": {"r²SCAN+rVV10": 21.3, "r²SCAN": 22.0, "PBEsol": 22.6, "LDA": 21.4, "HSE06": 21.2}, "static_permittivity_11_22_33": {"r²SCAN+rVV10": [18.7, 22.3, 22.7], "r²SCAN": [19.2, 23.2, 23.5], "PBEsol": [19.9, 24.1, 23.7], "LDA": [19.0, 22.9, 22.5], "HSE06": [18.5, 22.2, 23.0]}, "mean_optical_permittivity": {"r²SCAN+rVV10": 4.66, "r²SCAN": 4.64, "PBEsol": 5.06, "LDA": 5.08, "HSE06": 4.35}, "e33_C_per_m2": {"r²SCAN+rVV10": -1.36, "r²SCAN": -1.23, "PBEsol": -1.27, "LDA": -1.41, "HSE06": -1.21}, "e31_C_per_m2": {"r²SCAN+rVV10": -1.31, "r²SCAN": -1.6, "PBEsol": -1.28, "LDA": -0.96, "HSE06": -1.62}, "e32_C_per_m2": {"r²SCAN+rVV10": -1.46, "r²SCAN": -1.45, "PBEsol": -1.39, "LDA": -1.37, "HSE06": -1.39}, "e15_C_per_m2": {"r²SCAN+rVV10": -0.15, "r²SCAN": -0.22, "PBEsol": -0.15, "LDA": -0.07, "HSE06": -0.23}, "e24_C_per_m2": {"r²SCAN+rVV10": 0.59, "r²SCAN": 0.57, "PBEsol": 0.63, "LDA": 0.68, "HSE06": 0.5}, "d33_pm_per_V": {"r²SCAN+rVV10": -2.1, "r²SCAN": -1.6, "PBEsol": -2.0, "LDA": -2.6, "HSE06": -1.5}, "d31_pm_per_V": {"r²SCAN+rVV10": -1.8, "r²SCAN": -3.1, "PBEsol": -1.9, "LDA": -0.5, "HSE06": -3.4}, "d32_pm_per_V": {"r²SCAN+rVV10": -2.3, "r²SCAN": -2.0, "PBEsol": -2.2, "LDA": -2.3, "HSE06": -1.8}, "d15_pm_per_V": {"r²SCAN+rVV10": -1.8, "r²SCAN": -2.7, "PBEsol": -1.9, "LDA": -0.8, "HSE06": -2.9}, "d24_pm_per_V": {"r²SCAN+rVV10": 6.5, "r²SCAN": 6.4, "PBEsol": 7.5, "LDA": 7.6, "HSE06": 5.4}, "d33f_pm_per_V": {"r²SCAN+rVV10": -3.43, "r²SCAN": -3.09, "PBEsol": -3.34, "LDA": -3.56, "HSE06": -3.0}, "C11_C22_C33_GPa": {"r²SCAN+rVV10": [387, 401, 396], "r²SCAN": [363, 399, 397], "PBEsol": [369, 384, 380], "LDA": [405, 403, 395], "HSE06": [356, 406, 403]}, "C23_C13_C12_GPa": {"r²SCAN+rVV10": [131, 119, 155], "r²SCAN": [130, 109, 144], "PBEsol": [128, 118, 150], "LDA": [138, 135, 169], "HSE06": [130, 105, 140]}, "C44_C55_C66_GPa": {"r²SCAN+rVV10": [91, 87, 125], "r²SCAN": [89, 81, 121], "PBEsol": [84, 81, 118], "LDA": [89, 89, 127], "HSE06": [91, 79, 120]}, "Hill_bulk_and_shear_moduli_GPa": {"r²SCAN+rVV10": [221, 111], "r²SCAN": [213, 108], "PBEsol": [214, 104], "LDA": [232, 110], "HSE06": [212, 108]}, "gap_eV": {"r²SCAN+rVV10": 3.82, "r²SCAN": 3.91, "PBEsol": 3.42, "LDA": 3.37, "HSE06": 5.04}, "lattice_constants_A": {"r²SCAN+rVV10": [5.246, 5.036, 5.072], "r²SCAN": [5.262, 5.048, 5.088], "PBEsol": [5.242, 5.035, 5.07], "LDA": [5.195, 4.995, 5.026], "HSE06": [5.26, 5.052, 5.09]}, "what_explains_them_in_r²SCAN+rVV10": {"volume_per_cation_site_A3": 33.5, "density_g_per_cm3": 10.132, "by_element": {"Y": {"coordination": 6.4, "bond_A": 2.252, "bader_charge_e": 2.24, "mean_born_charge_e": 3.96, "shift_against_O_pm_per_MV_per_cm": 0.99, "shift_against_O_pm_per_percent_of_strain": -1.89}, "Hf": {"coordination": 6.7, "bond_A": 2.129, "bader_charge_e": 2.73, "mean_born_charge_e": 5.17, "shift_against_O_pm_per_MV_per_cm": 0.75, "shift_against_O_pm_per_percent_of_strain": -0.97}, "O": {"coordination": 3.4, "bond_A": 2.133, "bader_charge_e": -1.37, "mean_born_charge_e": -2.59}}, "largest_shear_stress_that_the_held_shape_leaves_GPa": 0.2, "anions'_mean_polar_shift_A": 0.27, "vacancies'_and_guest_anions'_sites": [{"what": "anion vacancy", "bonded_sites": ["Hf", "Hf", "Y"], "nearest_dopant_A": 2.0}], "effective_polar_frequency_per_cm": 303, "ions'_part_of_the_permittivity_33": {"linear": 18.1, "between fields of ±1 MV/cm": 18.1}, "with_the_ions_clamped": {"e33_C_per_m2": 0.58, "C33_GPa": 444}, "ions'_part_of_e33_C_per_m2": {"linear": -1.94, "between strains of ±0.5%": -1.94}}}, "tetragonal (P4₂/nmc)": {"mean_static_permittivity": {"r²SCAN+rVV10": 109.2, "r²SCAN": 29.1, "PBEsol": 153.6, "LDA": 53.3, "HSE06": 27.3}, "static_permittivity's_principal_values": {"r²SCAN+rVV10": [18.1, 151.3, 158.1], "r²SCAN": [19.4, 32.4, 35.4], "PBEsol": [19.4, 181.0, 260.4], "LDA": [19.5, 65.5, 74.8], "HSE06": [19.2, 30.1, 32.6]}, "mean_optical_permittivity": {"r²SCAN+rVV10": 4.72, "r²SCAN": 4.65, "PBEsol": 5.13, "LDA": 5.16, "HSE06": 4.37}, "gap_eV": {"r²SCAN+rVV10": 4.89, "r²SCAN": 4.95, "PBEsol": 4.28, "LDA": 4.2, "HSE06": 6.11}, "lattice_constants_A": {"r²SCAN+rVV10": [5.157, 5.066, 5.065], "r²SCAN": [5.192, 5.083, 5.099], "PBEsol": [5.149, 5.063, 5.063], "LDA": [5.088, 5.021, 5.021], "HSE06": [5.185, 5.084, 5.1]}, "share_of_Hf_and_Zr_with_eight_bonds_of_those_that_vacancies_allow": {"r²SCAN+rVV10": 0.99, "r²SCAN": 0.38, "PBEsol": 0.99, "LDA": 0.99, "HSE06": 0.46}, "no_value": {"r²SCAN+rVV10": "It's unstable against some strain, so nothing that rests on its stiffness is given."}, "what_explains_them_in_r²SCAN+rVV10": {"volume_per_cation_site_A3": 33.08, "density_g_per_cm3": 10.259, "by_element": {"Y": {"coordination": 7.5, "bond_A": 2.312, "bader_charge_e": 2.25, "mean_born_charge_e": 3.98, "shift_against_O_pm_per_MV_per_cm": 4.9}, "Hf": {"coordination": 6.7, "bond_A": 2.143, "bader_charge_e": 2.74, "mean_born_charge_e": 5.26, "shift_against_O_pm_per_MV_per_cm": 4.44}, "O": {"coordination": 3.4, "bond_A": 2.15, "bader_charge_e": -1.38, "mean_born_charge_e": -2.63}}, "anions'_mean_tetragonal_shift_along_a_b_c_A": [0.23, 0.0, 0.0], "vacancies'_and_guest_anions'_sites": [{"what": "anion vacancy", "bonded_sites": ["Hf", "Hf", "Hf", "Hf"], "nearest_dopant_A": 4.0}], "effective_polar_frequency_per_cm": 122, "ions'_part_of_the_permittivity_33": {"linear": 149.8, "between fields of ±1 MV/cm": 106.1}}}, "monoclinic (P2₁/c)": {"mean_static_permittivity": {"r²SCAN+rVV10": 17.0, "r²SCAN": 17.4, "PBEsol": 17.9, "LDA": 17.1, "HSE06": 16.7}, "static_permittivity's_principal_values": {"r²SCAN+rVV10": [14.4, 17.4, 19.2], "r²SCAN": [14.8, 17.7, 19.6], "PBEsol": [15.2, 18.2, 20.3], "LDA": [14.4, 17.5, 19.4], "HSE06": [14.4, 17.0, 18.7]}, "mean_optical_permittivity": {"r²SCAN+rVV10": 4.5, "r²SCAN": 4.47, "PBEsol": 4.87, "LDA": 4.9, "HSE06": 4.2}, "Hill_bulk_and_shear_moduli_GPa": {"r²SCAN+rVV10": [192, 97]}, "gap_eV": {"r²SCAN+rVV10": 4.07, "r²SCAN": 4.13, "PBEsol": 3.66, "LDA": 3.6, "HSE06": 5.24}, "lattice_constants_A": {"r²SCAN+rVV10": [5.287, 5.125, 5.192], "r²SCAN": [5.316, 5.146, 5.192], "PBEsol": [5.292, 5.129, 5.187], "LDA": [5.237, 5.082, 5.151], "HSE06": [5.321, 5.157, 5.187]}, "what_explains_them_in_r²SCAN+rVV10": {"angles_deg": [90.0, 90.0, 99.4], "volume_per_cation_site_A3": 34.7, "density_g_per_cm3": 9.78, "by_element": {"Y": {"coordination": 6.3, "bond_A": 2.237, "bader_charge_e": 2.24, "mean_born_charge_e": 3.97, "shift_against_O_pm_per_MV_per_cm": 0.55}, "Hf": {"coordination": 6.6, "bond_A": 2.125, "bader_charge_e": 2.72, "mean_born_charge_e": 5.09, "shift_against_O_pm_per_MV_per_cm": 0.49}, "O": {"coordination": 3.4, "bond_A": 2.13, "bader_charge_e": -1.37, "mean_born_charge_e": -2.55}}, "largest_shear_stress_that_the_held_shape_leaves_GPa": 0.8, "vacancies'_and_guest_anions'_sites": [{"what": "anion vacancy", "bonded_sites": ["Hf", "Hf", "Y"], "nearest_dopant_A": 2.1}], "effective_polar_frequency_per_cm": 343, "ions'_part_of_the_permittivity_33": {"linear": 12.8, "between fields of ±1 MV/cm": 12.9}}}}, "changes": {"from": "HfO2 with Y on 6.25% of the cation sites and compensating vacancies on 1.56% of the O sites, stress-free", "the polar phase's mean static permittivity": {"r²SCAN+rVV10": 0.3, "r²SCAN": 0.3, "PBEsol": 0.3, "LDA": 0.2, "HSE06": 0.3, "methods_agree_on_the_sign": "too close to tell"}, "the polar phase's e33, in C/m²": {"r²SCAN+rVV10": -0.02, "r²SCAN": -0.02, "PBEsol": -0.01, "LDA": -0.01, "HSE06": -0.01, "methods_agree_on_the_sign": "too close to tell"}, "the polar phase's d33 with its plane clamped, in pm/V": {"r²SCAN+rVV10": 0.01, "r²SCAN": 0.0, "PBEsol": 0.02, "LDA": 0.04, "HSE06": 0.0, "methods_agree_on_the_sign": "too close to tell"}, "the tetragonal phase's mean static permittivity": {"r²SCAN+rVV10": 50.6, "r²SCAN": -1.9, "PBEsol": 94.2, "LDA": 11.3, "HSE06": -9.4, "methods_agree_on_the_sign": "no", "note": "In at least one method the other case's tetragonal cell is far from its pure phase."}, "the monoclinic phase's mean static permittivity": {"r²SCAN+rVV10": -0.1, "r²SCAN": -0.1, "PBEsol": -0.2, "LDA": -0.2, "HSE06": -0.2, "methods_agree_on_the_sign": "too close to tell"}}, "r²SCAN+rVV10_structure_of_the_polar_phase": {"cell_A": [[10.492, 0.0, 0.0], [0.0, 10.071, 0.0], [0.0, 0.0, 10.145]], "fractional_positions": {"Y": "0.9881 0.9944 0.9987; 0.0154 0.7615 0.7422", "Hf": "0.9844 0.9943 0.4984; 0.0157 0.7601 0.2499; 0.9904 0.4824 0.0182; 0.9843 0.4903 0.4977; 0.0165 0.2623 0.7474; 0.0193 0.2569 0.2546; 0.7659 0.9932 0.7491; 0.7669 0.9914 0.2494; 0.7362 0.7613 0.0038; 0.7365 0.7627 0.5026; 0.7474 0.4857 0.7411; 0.7646 0.4928 0.2482; 0.7320 0.2587 0.9979; 0.7322 0.2559 0.4956; 0.4841 0.9901 0.0016; 0.4828 0.9914 0.5002; 0.5186 0.7596 0.7517; 0.5180 0.7604 0.2507; 0.4834 0.4926 0.0007; 0.4827 0.4920 0.4989; 0.5110 0.2543 0.7496; 0.5159 0.2581 0.2485; 0.2665 0.9886 0.7520; 0.2665 0.9900 0.2500; 0.2338 0.7582 0.9989; 0.2343 0.7589 0.4969; 0.2681 0.4914 0.7505; 0.2697 0.4940 0.2520; 0.2339 0.2579 0.0013; 0.2350 0.2587 0.5014", "O": "0.8604 0.8550 0.8726; 0.8781 0.8674 0.6188; 0.8688 0.8554 0.3755; 0.8769 0.8500 0.1303; 0.8320 0.6027 0.5942; 0.9337 0.5884 0.3190; 0.8209 0.5893 0.0675; 0.8673 0.3913 0.8732; 0.8786 0.3573 0.6251; 0.8643 0.3583 0.3757; 0.8838 0.3526 0.1283; 0.9245 0.1029 0.8124; 0.8147 0.0929 0.5649; 0.9334 0.0905 0.3195; 0.8087 0.0963 0.0758; 0.6168 0.8946 0.8759; 0.6320 0.8940 0.6257; 0.6181 0.8940 0.3772; 0.6314 0.8970 0.1266; 0.6922 0.6569 0.8244; 0.5760 0.6532 0.5766; 0.6858 0.6596 0.3248; 0.5696 0.6588 0.0738; 0.6096 0.3930 0.8713; 0.6284 0.3908 0.6196; 0.6151 0.3960 0.3716; 0.6345 0.3949 0.1218; 0.6825 0.1649 0.8182; 0.5653 0.1584 0.5705; 0.6816 0.1603 0.3191; 0.5644 0.1636 0.0661; 0.3716 0.8509 0.8756; 0.3852 0.8539 0.6259; 0.3679 0.8561 0.3745; 0.3860 0.8553 0.1256; 0.4357 0.5905 0.8206; 0.3204 0.5919 0.5717; 0.4352 0.5926 0.3228; 0.3189 0.5902 0.0717; 0.3642 0.3559 0.8743; 0.3831 0.3549 0.6238; 0.3673 0.3558 0.3751; 0.3835 0.3558 0.1249; 0.4324 0.0879 0.8215; 0.3172 0.0905 0.5705; 0.4347 0.0897 0.3191; 0.3161 0.0887 0.0695; 0.1318 0.8940 0.8724; 0.1355 0.8984 0.6195; 0.1167 0.8959 0.3739; 0.1397 0.8862 0.1297; 0.1763 0.6454 0.8282; 0.0730 0.6569 0.5550; 0.1859 0.6618 0.3150; 0.0622 0.6614 0.0649; 0.1119 0.3939 0.8795; 0.1331 0.3978 0.6271; 0.1185 0.3948 0.3777; 0.1355 0.4009 0.1309; 0.1816 0.1602 0.8206; 0.0656 0.1651 0.5688; 0.1852 0.1589 0.3238; 0.0718 0.1730 0.0788"}}, "notes_on_the_results": {"doubts": ["In r²SCAN and HSE06 the tetragonal cell has distorted with the cell's own period, and only 38 to 46% of the Hf and Zr that could have eight bonds keep them. That can halve its permittivity. The other methods are in a less distorted form.", "In r²SCAN+rVV10 the tetragonal cell would deform if it were wholly free, so its permittivity is only that of a held cell. The other methods weren't tested for that.", "The tetragonal phase's ions don't respond linearly to fields of ±1 MV/cm in r²SCAN+rVV10, so its linear values may hold only for much smaller ones.", "The methods disagree widely on the tetragonal phase's mean static permittivity: from 27.3 to 153.6."]}, "run_times": ["one phase's search with PET-MAD, and its r²SCAN+rVV10 relaxations in our DFT code, 3 runs (95 atoms): 802 to 1,141 s each on 4 vCPUs (AMD EPYC).", "one phase's search with PET-MAD, and its r²SCAN+rVV10 relaxations in our DFT code, 3 runs (95 atoms): 1,657 to 2,130 s each on 8 vCPUs (Intel Xeon).", "r²SCAN+rVV10 relaxations and responses to fields and strains, for 3 phases, in our DFT code (95 atoms): 5,537 s on 8 vCPUs (AMD EPYC).", "the phases relaxed again in r²SCAN, in our DFT code, with steps from PET-MAD (95 atoms): 287 s on 4 vCPUs (AMD EPYC).", "r²SCAN relaxations and responses to fields and strains, for 3 phases, in our DFT code (95 atoms): 3,529 s on 8 vCPUs (AMD EPYC).", "the phases relaxed again in PBEsol, in our DFT code, with steps from PET-MAD (95 atoms): 141 s on 4 vCPUs (AMD EPYC).", "PBEsol relaxations and responses to fields and strains, for 3 phases, in our DFT code (95 atoms): 2,437 s on 8 vCPUs (AMD EPYC).", "the phases relaxed again in LDA, in our DFT code, with steps from PET-MAD (95 atoms): 188 s on 4 vCPUs (AMD EPYC).", "LDA relaxations and responses to fields and strains, for 3 phases, in our DFT code (95 atoms): 1,954 s on 8 vCPUs (AMD EPYC).", "HSE06 relaxations and responses to fields and strains, for 3 phases, in our DFT code (95 atoms): 471 s on one H200."]}